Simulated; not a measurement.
{"formula": "CuVTe2", "space_group": "P2_1/m", "property": "electric field gradients and quadrupole couplings", "method": {"name": "r²SCAN", "program": "dft", "known_error": "In our tests on 74 crystals, none a known magnet or with a U, 83 quadrupole couplings lay typically 10% from the measured ones, but small ones can be far off, and in four salts with nearly degenerate d orbitals Fe's Mössbauer splittings were mostly 1.6 to 3 times too large."}, "notes": ["The gradients are for atoms at rest. Vzz is the tensor's principal value of largest size. A coupling is the size of eQVzz/h, for the isotope's tabulated quadrupole moment Q (Stone, IAEA, INDC(NDS)-0833, 2021). A site's number counts its element's sites in the structure's order.", "Spin–orbit coupling is left out, which can move the gradients at and beside Te. In our tests it moved some heavy elements' by next to nothing, and Bi's in Bi₂Se₃ by over half.", "The gradients are those of the magnetic state, whose order, uneven filling of the orbitals or slight distortion can give a site a gradient or an asymmetry that the structure's symmetry forbids. Where it makes a site's atoms differ, the largest is given. An NQR line leaves out the hyperfine field of that order, which would split it.", "The remaining notes are on the crystal's structure and ground state.", "r²SCAN can give a metal moments that are too large, or that the real one lacks, and can choose the wrong order."], "caution": "Some of these results are doubtful; see the notes after them.", "structure": {"cell": {"a": 6.804, "b": 4.039, "c": 7.08, "beta": 108.71}, "sites": [["Cu", "2e", 0.1029, 0.25, 0.095], ["V", "2e", 0.299, 0.25, 0.5043], ["Te", "2e", 0.5067, 0.25, 0.2398], ["Te", "2e", 0.9904, 0.25, 0.7078]], "relaxed_in": "r²SCAN", "starting_structure": "a calculated one from the Alexandria database"}, "values": {"sites": {"Cu": {"Vzz_1e21_V_per_m2": 1.56, "asymmetry": 0.63, "Vzz_axis": "at 90° to its shortest bond (to Cu)", "isotope": "63Cu", "quadrupole_coupling_size_MHz": 8.29, "highest_NQR_line_MHz": 4.41}, "V": {"Vzz_1e21_V_per_m2": 1.8, "asymmetry": 0.73, "isotope": "51V", "quadrupole_coupling_size_MHz": 2.26, "highest_NQR_line_MHz": 0.458}, "Te1": {"Vzz_1e21_V_per_m2": 13.6, "asymmetry": 0.88}, "Te2": {"Vzz_1e21_V_per_m2": -12.1, "asymmetry": 0.57}}}, "ground_state": {"method": "r²SCAN", "program": "dft", "energy_above_hull_meV_per_atom": 6, "magnetic_order": "ferromagnetic", "kind_of_order_is_decided_in_this_method": false}, "notes_on_the_results": {"notes": ["By Löwdin's projections, Cu's d orbitals hold 9.81 electrons, and dxy + dx²−y² − (dxz + dyz)/2 − dz² is +0.01, with z along the axis of Vzz. These counts move charge from anions to cations, so they compare only between sites with like neighbours, and to about 0.03 electron. A positive imbalance makes Vzz more positive, but uneven p orbitals, which aren't counted, often outweigh it.", "At V, Te1 and Te2, a coarser mesh of k-points may change the gradient by up to a quarter, or by 0.04 × 10²¹ V/m² where it is small.", "Where the asymmetry is near 1, Vzz's sign and axis say little.", "The remaining notes are on the crystal's structure and ground state.", "The magnetic order is undecided, since the lowest states are too close to rank with confidence.", "Spin–orbit coupling takes the ground state's density of states at the Fermi level from 0.14 to 0.19 per eV per atom."]}, "run_times": {"this_property": ["r²SCAN single point with electric field gradients, 2 runs (8 atoms, spin-polarised): 67 s (1,008 k-points) and 2.7 min (2,112 k-points) on 16 vCPUs (AMD EPYC).", "r²SCAN single point (8 atoms, 480 k-points, spin-polarised): 47 s on 16 vCPUs (AMD EPYC).", "Together these used 73 vCPU-minutes."]}}